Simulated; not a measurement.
{"formula": "Ag3Al4", "space_group": "I4mm", "property": "optical response and colour of a metal", "method": {"name": "r²SCAN", "program": "dft", "known_error": "In our tests on 21 metals, its reflectance near 633 nm missed the measured one by 4 percentage points in the median, but by 19 to 28 in copper, TiN and AuAl₂, and in an earlier test by 38 in VN."}, "notes": ["The spectrum is that of independent particles, without local fields or spin–orbit coupling. The free electrons' damping isn't calculated, but taken as 0.1 eV. The transitions between bands are smeared by 0.1 eV, and their lifetimes, which would smooth peaks and dips, are left out.", "A reflectance is a flat surface's at normal incidence, and the colour is that of its mirror reflection in daylight. They and ε are means over polarisations. The film is free-standing and has that mean ε, and the sunlight is AM1.5G. The sphere is far smaller than the wavelength, and a value for a range is a mean over photon energy. The dip is the lowest clear local minimum from 390 to 750 nm, and its place is only rough.", "r²SCAN puts the filled d bands of Ag too high, so any transitions from them begin too low, in a true metal by some tenths of an eV.", "The lowest plasmon is taken as the first energy at which ε₁ rises through zero with an ε₂ under 2, or under 5 if that zero is sharp. The strongest peak of energy loss can lie far higher. Over 8 eV ε₁ often grazes zero, so the plasmon can be many eV wide, and another zero could have counted. Its energy hasn't been tested against measurement."], "caution": "The crystal's structure or ground state is in some doubt; see the notes after the results.", "values": {"unscreened_plasma_energy_of_free_electrons_eV": 7.54, "least_unscreened_plasma_energy_over_polarisations_eV": 5.91, "polarisation_of_plasmon_and_onset": "across c", "lowest_plasmon_eV": 13.06, "interband_onset_eV": null, "reflectance_percent": {"450 nm": 78, "550 nm": 79, "633 nm": 78, "650 nm": 78}, "permittivity_at_633_nm": {"ε1": -27, "ε2": 32}, "dip_in_reflectance": {"wavelength_nm": 740, "reflectance_percent": 76}, "interband_ε2": {"0.5 eV": 127, "0.75 eV": 79, "1 eV": 45, "1.25 eV": 35, "1.5 eV": 34, "2 eV": 30, "3 eV": 11, "5 eV": 2.2}, "plasmonic_quality_−ε1/ε2_at_633_nm": 0.84, "colour_CIELAB": {"L*": 91, "a*": -1, "b*": 0, "C*": 1}, "sunlight_absorbed_by_an_opaque_piece_percent": 19, "daylight_through_a_10_nm_film_percent": 13, "width_of_hyperbolic_range_eV": 0.0, "absorption_of_a_small_sphere_in_water_um2_per_um3": {"400 to 700 nm": 6.9, "700 to 1350 nm": 2.2}, "mean_interband_ε2_from_800_to_2500_nm": 57}, "structure": {"cell": {"a": 2.863, "c": 27.962}, "sites": [["Ag", "2a", 0, 0, 0], ["Ag", "2a", 0, 0, 0.1387], ["Ag", "2a", 0, 0, 0.4219], ["Al", "2a", 0, 0, 0.2819], ["Al", "2a", 0, 0, 0.5685], ["Al", "2a", 0, 0, 0.7102], ["Al", "2a", 0, 0, 0.853]], "relaxed_in": "r²SCAN", "starting_structure": "a calculated one from the Alexandria database"}, "ground_state": {"method": "r²SCAN", "program": "dft", "energy_above_hull_meV_per_atom": 28, "magnetic_order": "none"}, "notes_on_the_results": {"notes": ["The free electrons' plasma energy is 7.54 eV (8.2 across c and 5.9 along c). The plasmon is given for light polarised across c, where the crystal conducts best. With the transitions between bands, the lowest plasmon lies at 13.06 eV, where that polarisation's ε₁ rises through zero and ε₂, with the free electrons' part, is 1.1.", "Up to 8 eV, the mean ε₂ of the transitions between bands has a local peak of 2.9 at 5.6 eV. For light polarised across c, the ε₂ of the transitions between bands is already over 1 at 0.3 eV, the lowest energy that is looked at, so no onset is given. A clear window, in which it stays under 1 just above the plasmon, is looked for only where the plasmon lies under 5 eV.", "At 633 nm, depending on the polarisation, it reflects 80% across c and 74% along c, a contrast of 6 points.", "The absorption of a small sphere of it in water has no strong, clear peak between 0.5 and 5 eV, but rises to 176 μm² per μm³ by 5 eV. The sphere's plasmon needs ε₁ near −3.5 and a small ε₂.", "The remaining notes are on the crystal's structure and ground state.", "Another structure of this formula, one from Alexandria in space group R-3m, lies 13 meV per atom below the crystal."]}, "run_times": {"this_property": ["r²SCAN single point with independent-particle optics (7 atoms, 484 k-points, 242-point k-mesh for the optics, 71 bands, k·p interpolation between the k-points): 66 s on 4 vCPUs (Intel Xeon)."]}}